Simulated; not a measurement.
{"formula": "CaMn(PO4)2", "space_group": "C2/m", "property": "band gap", "method": {"name": "HSE06, without phonons or spin–orbit coupling", "program": "dft", "known_error": "In our tests on 44 magnetic insulators of 3d metals, HSE06 missed the measured gap, mostly an edge of absorption, by 0.7 eV on average, and was usually too wide."}, "notes": ["Whether the gap is direct is judged in the zone of the magnetic cell, which is twice as large as the crystal's primitive cell and folds its bands.", "Excitations within a partly filled d shell can absorb light far below this gap.", "The remaining notes are on the crystal's structure and ground state.", "r²SCAN+U can choose the wrong magnetic order, or give one to a crystal that really has none."], "structure": {"cell": {"a": 7.771, "b": 5.142, "c": 6.946, "beta": 92.45}, "sites": [["Ca", "2a", 0, 0, 0], ["Mn", "2c", 0, 0, 0.5], ["P", "4i", 0.3637, 0, 0.7163], ["O", "4i", 0.2356, 0, 0.5435], ["O", "4i", 0.2932, 0, 0.9141], ["O", "8j", 0.0201, 0.2528, 0.3003]], "relaxed_in": "r²SCAN+U (U = 1.7 eV on Mn)", "starting_structure": "a calculated one from the Open Quantum Materials Database"}, "values": {"band_gap_eV": 3.09, "gap_type": "indirect, but nearly direct", "least_direct_gap_eV": 3.11, "sizes_of_the_largest_moments_within_atomic_spheres_μB": {"Mn": 2.57}}, "ground_state": {"method": "r²SCAN+U", "program": "dft", "energy_above_hull_meV_per_atom": 0, "band_gap_eV": 1.92, "magnetic_order": "antiferromagnetic"}, "run_times": {"this_property": ["HSE06 single point with band energies (24 atoms, 32 k-points, bands at 2 k-points, spin-polarised): 52 s on 16 vCPUs (AMD EPYC)."]}}